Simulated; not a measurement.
{"formula": "MnInGaF6", "space_group": "P312", "property": "band gap", "method": {"name": "HSE06, without phonons or spin–orbit coupling", "program": "dft", "known_error": "We have no test on such salts of divalent manganese, and in our tests on ten ionic halides without moments, to which it gave 4 to 6 eV, HSE06 was 1.1 to 2.6 eV narrower than the measured band gap."}, "notes": ["The least direct gap is taken within one spin.", "HSE06's band edges were sought on its k-mesh, at points where the ground state's bands lie at or near their edges, and where its own levels pointed to a narrower gap. So a place that symmetry doesn't fix is usually taken from those bands, and is only rough.", "Excitations within a partly filled d shell can absorb light far below this gap.", "HSE06 with spin–orbit coupling isn't set up here for magnets.", "Spin–orbit coupling, which is left out, may change this gap.", "Coordinates of k are in the reciprocal axes of the conventional cell.", "The remaining notes are on the crystal's structure and ground state.", "r²SCAN+U can choose the wrong magnetic order, or give one to a crystal that really has none."], "caution": "The crystal's structure or ground state is in some doubt; see the notes after the results.", "values": {"band_gap_eV": 4.32, "gap_type": "indirect", "valence_top_at": "near k = (0.33, 0.33, 0.25)", "conduction_bottom_at": "A", "least_direct_gap_eV": 4.74, "least_direct_gap_at": "A", "band_gap_with_spin_orbit_eV": null, "sizes_of_the_largest_moments_within_atomic_spheres_μB": {"Mn": 4.29}}, "structure": {"cell": {"a": 5.434, "c": 5.819}, "sites": [["Mn", "1a", 0, 0, 0], ["In", "1d", "1/3", "2/3", 0.5], ["Ga", "1e", "2/3", "1/3", 0], ["F", "6l", 0.3639, 0.0594, 0.8158]], "relaxed_in": "r²SCAN+U (U = 1.7 eV on Mn)", "starting_structure": "a calculated one from the Alexandria database"}, "ground_state": {"method": "r²SCAN+U", "program": "dft", "energy_above_hull_meV_per_atom": 32, "band_gap_eV": 3.48, "magnetic_order": "ferromagnetic", "kind_of_order_is_decided_in_this_method": false}, "notes_on_the_results": {"notes": ["Both edges belong to the majority spin.", "The remaining notes are on the crystal's structure and ground state.", "The magnetic order is undecided, since the lowest states are too close to rank with confidence.", "The gap depends on the order: in r²SCAN+U and on the same k-points, another state, with opposed spins and no net moment, has a gap that is 0.21 eV wider."]}, "run_times": {"this_property": ["HSE06 single point with band energies (9 atoms, 4×4×4 k-mesh, bands at 2 k-points, spin-polarised): 33 s on 16 vCPUs (AMD EPYC)."]}}